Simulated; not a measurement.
{"formula": "As2S5", "space_group": "C2/c", "property": "Seebeck coefficient against doping and temperature", "of": {"carriers": "holes"}, "method": {"name": "Boltzmann equation at a constant relaxation time, on r²SCAN's bands with spin–orbit coupling and without rVV10", "program": "The DFT code and BoltzTraP2 26.3.1", "known_error": "In our only tests with gaps over 1 eV in r²SCAN, on three oxides and TiCoSb, whose gaps reach 2.2 eV, it fell short of all 14 measured coefficients, typically by a third."}, "notes": ["BoltzTraP2 interpolated the bands from 382 k-points that symmetry leaves distinct, and misses further points near the edges by about 1 meV.", "Each mass is that of one parabolic band with as many holes and the same conductivity or Seebeck coefficient.", "While one sign of carrier conducts, the coefficient depends on how the relaxation time changes with energy, and not on its length. The second set of values has scattering in proportion to the density of states, which in doped crystals missed measurements by more, nearly always falling short, and sometimes had the wrong sign.", "Doping only moves the Fermi level in the static crystal's bands, which is crude at 10²¹ per cm³. Phonon drag and polarons are left out, and whether the crystal can be so doped or so heated isn't calculated.", "The remaining notes are on the crystal's structure and ground state.", "The gap in r²SCAN+rVV10 is typically 20 to 30% too narrow, by our tests."], "caution": "Some of these results are doubtful; see the notes after them.", "values": {"net_doping_per_cm3": [1e+18, 1e+19, 1e+20, 1e+21], "seebeck_coefficient_microvolt_per_K": {"300 K": [620, 421, 226, 72], "600 K": [702, 503, 307, 128], "900 K": [749, 552, 355, 168]}, "seebeck_coefficient_with_scattering_by_density_of_states_microvolt_per_K": {"300 K": [586, 388, 192, 34], "600 K": [659, 460, 264, 90], "900 K": [706, 510, 313, 130]}, "seebeck_coefficient_by_axis_microvolt_per_K": {"best conducting": {"300 K": [621, 423, 227, 69], "600 K": [700, 502, 305, 125], "900 K": [747, 550, 353, 166]}, "second": {"300 K": [588, 390, 190, 153], "600 K": [646, 448, 250, 185], "900 K": [803, 607, 407, 197]}, "third": {"300 K": [706, 508, 320, 3], "600 K": [795, 596, 397, 71], "900 K": [697, 501, 304, 129]}}, "conductivity_over_relaxation_time_1e18_per_ohm_m_s": {"300 K": [0.023, 0.23, 2.3, 18], "600 K": [0.019, 0.19, 1.9, 16], "900 K": [0.016, 0.16, 1.6, 14]}, "conductivity_over_relaxation_time_by_axis_1e18_per_ohm_m_s": {"best conducting": {"300 K": [0.059, 0.59, 5.8, 46], "600 K": [0.049, 0.49, 4.8, 40], "900 K": [0.041, 0.41, 4.1, 36]}, "second": {"300 K": [0.0088, 0.088, 0.82, 4.4], "600 K": [0.005, 0.05, 0.47, 5.2], "900 K": [0.0046, 0.046, 0.47, 5.2]}, "third": {"300 K": [0.002, 0.021, 0.22, 3.1], "600 K": [0.0038, 0.038, 0.39, 2.6], "900 K": [0.0033, 0.033, 0.32, 2.2]}}, "undoped_seebeck_coefficient_microvolt_per_K": {"900 K": -82}, "undoped_seebeck_coefficient_with_scattering_by_density_of_states_microvolt_per_K": {"900 K": -185}, "undoped_seebeck_coefficient_by_axis_microvolt_per_K": {"best conducting": {"900 K": -45}, "second": {"900 K": -218}, "third": {"900 K": -279}}, "undoped_conductivity_over_relaxation_time_1e18_per_ohm_m_s": {"900 K": 0.0011}, "undoped_conductivity_over_relaxation_time_by_axis_1e18_per_ohm_m_s": {"best conducting": {"900 K": 0.0026}, "second": {"900 K": 0.00034}, "third": {"900 K": 0.00025}}, "undoped_carriers_of_each_sign_per_cm3": {"900 K": 3e+16}, "fermi_level_below_the_valence_band_top_eV": {"300 K": [-0.13, -0.07, 0.0, 0.11], "600 K": [-0.31, -0.19, -0.07, 0.09], "900 K": [-0.51, -0.34, -0.15, 0.06]}, "conductivity_mass_in_electron_masses": {"300 K": [1.2, 1.2, 1.2, 1.6], "600 K": [1.5, 1.5, 1.5, 1.8], "900 K": [1.7, 1.7, 1.7, 1.9]}, "seebeck_mass_in_electron_masses": {"300 K": [2.7, 2.6, 2.6, 2.5], "600 K": [2.5, 2.5, 2.5, 2.5], "900 K": [2.4, 2.4, 2.4, 2.4]}, "highest_power_factor_over_relaxation_time_1e10_W_per_m_K2_s": {"300 K": 13, "600 K": 28, "900 K": 41}, "doping_at_that_power_factor_per_cm3": {"300 K": 2e+20, "600 K": 6e+20, "900 K": 1e+21}, "seebeck_coefficient_at_that_power_factor_microvolt_per_K": {"300 K": 162, "600 K": 163, "900 K": 168}, "gap_of_these_bands_eV": 1.57}, "structure": {"cell": {"a": 14.224, "b": 8.616, "c": 6.201, "beta": 112.05}, "sites": [["As", "8f", 0.1263, 0.0888, 0.2716], ["S", "4e", 0, 0.9137, 0.25], ["S", "8f", 0.0399, 0.4197, 0.4195], ["S", "8f", 0.223, 0.077, 0.665]], "relaxed_in": "r²SCAN+rVV10", "starting_structure": "a calculated one from the Open Quantum Materials Database"}, "ground_state": {"method": "r²SCAN+rVV10", "program": "dft", "energy_above_hull_meV_per_atom": 67, "magnetic_order": "none"}, "notes_on_the_results": {"notes": ["The bands have a gap of 1.57 eV, against a gap of 1.58 eV without spin–orbit coupling.", "Within 0.3 eV of their top, the valence bands have maxima at the zone-boundary point k = (0.5, 0.5, 0) (one valley), at the zone-boundary point k = (0.5, 0.5, 0) (2 valleys, 0.10 eV lower) and at the zone-boundary point k = (1, 0, 0) (one valley, 0.28 eV lower). Here k is in the reciprocal axes of the conventional cell. Valleys with a barrier of under 15 meV between them count as one.", "The undoped values hang on the gap, and the coefficient above all on the assumption that electrons and holes have the same relaxation time. At 900 K they hold only for a perfect crystal, since a real one's defects can outnumber so few carriers. At 300 and 600 K the gap is too wide for the sums to give them.", "The values without an axis are for grains of all orientations side by side. In so low a symmetry the axes are the conductivity's principal ones, which are found anew at each doping and temperature. It can conduct under 5% as well along the third as it does at best, so the coefficient there is of little use.", "The highest power factor is sought among the dopings of 10¹⁷ to 10²¹ per cm³ that give the coefficient the carriers' own sign, and leave the Fermi level within 0.5 eV of the gap. At 900 K it is still rising at one of those limits."]}, "run_times": {"this_property": ["r²SCAN single point (14 atoms, 30 k-points): 8 s on 4 vCPUs (AMD EPYC).", "r²SCAN single point (14 atoms, 126 k-points): 7 s on 16 vCPUs (AMD EPYC).", "r²SCAN single point with band energies, 2 runs (14 atoms, 30 k-points): 7 s (bands at 41 k-points) and 9 s (bands at 77 k-points) on 16 vCPUs (AMD EPYC).", "r²SCAN+SOC single point with band energies, 3 runs (14 atoms, 30 k-points): from 19 s (bands at 40 k-points) to 70 s (bands at 175 k-points) on 16 vCPUs (AMD EPYC), summing to 2.6 min.", "BoltzTraP2, band interpolation and Boltzmann transport (14 atoms, 13 bands, 382 irreducible k-points): 6 s on 4 vCPUs (AMD EPYC).", "BoltzTraP2, band interpolation and search for valleys (14 atoms, 13 bands, 382 irreducible k-points): 3 s on 4 vCPUs (AMD EPYC).", "Together these used 49 vCPU-minutes."]}}